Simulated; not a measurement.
{"formula": "LaC2", "space_group": "I4/mmm", "property": "surface energy and work function", "of": {"face": "(1 0 1)", "termination": "half a plane of La, with C at 1.36 Å beneath it as cut"}, "method": {"name": "r²SCAN on a slab", "program": "dft", "known_error": "In our r²SCAN tests, work functions were 0.2 eV too low on average and up to 0.7 (37 faces of 16 crystals), and five elements' mean surface energies within 21% of measurement; compounds' are untested."}, "notes": ["Those differ slightly, which adds to the error of any difference between the runs, and can by itself fail a check.", "The surface stress is rough: in our test on one face of a metal, it went from 0.8 to 1.9 N/m with the mesh and the thickness.", "The cut leaves half of one plane on each side, and a face that ends in a whole plane can have very different values.", "The cut breaks 33.0 La–C (2.64 to 2.87 Å) and 13.2 La–La (3.95 Å) bonds per nm², for the two new faces together.", "The slab is bare and stoichiometric. A learned potential (PET-OMat) chose its cut and starting positions, from which r²SCAN relaxed it. A reconstruction may have been missed, and no other thickness was tried."], "structure": {"cell": {"a": 3.954, "c": 6.577}, "sites": [["La", "2a", 0, 0, 0], ["C", "4e", 0, 0, 0.4021]], "relaxed_in": "r²SCAN", "starting_structure": "a measured one from the Crystallography Open Database", "slab": {"atoms": 30, "thickness_A": 16.9, "surface_cell": {"a": 4.32, "b": 7.06, "gamma": 95.6}}}, "values": {"surface_energy_J_per_m2": 1.53, "work_function_eV": 1.72, "tensile_surface_stress_averaged_over_directions_N_per_m": 0.1, "outer_atoms_move_out_from_slab_middle_A": {"La": -0.34}}, "ground_state": {"method": "r²SCAN", "program": "dft", "energy_above_hull_meV_per_atom": 0, "magnetic_order": "none"}, "run_times": {"this_property": ["The learned potential PET-OMat, first guess at the structure, which DFT may not use (3 atoms): 10 s on 4 vCPUs (AMD EPYC).", "The learned potential PET-OMat, screening and relaxations of candidate slabs, 3 runs (at most 112 atoms): from 35 s (1 face) to 2.2 min (13 faces) on 16 vCPUs, summing to 3.4 min.", "r²SCAN relaxation in a fixed cell, 3 runs (cell with vacuum): from 12 s (15 atoms, 100 k-points, 5 steps) to 71 s (30 atoms, 54 k-points, 6 steps) on 16 vCPUs (AMD EPYC), summing to 98 s.", "r²SCAN single point, 2 runs: 16 s (6 atoms, 2,080 k-points) and 18 s (18 atoms, 169 k-points, cell with vacuum) on 16 vCPUs (AMD EPYC).", "r²SCAN single point, 3 runs: from 18 s (3 atoms, 3,920 k-points) to 23 s (15 atoms, 196 k-points, cell with vacuum) on 4 vCPUs (AMD EPYC), summing to 60 s.", "r²SCAN single point (30 atoms, 104 k-points, cell with vacuum): 75 s on 16 vCPUs (AMD EPYC).", "Together these used 1.9 vCPU-hours.", "These runs were for 3 cuts of its faces together."]}}